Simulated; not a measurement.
{"formula": "Y2Cu3Sn6", "space_group": "I4mm", "property": "electric field gradients and quadrupole couplings", "method": {"name": "r²SCAN", "program": "dft", "known_error": "In our tests on 74 crystals, 83 quadrupole couplings of various elements lay typically 10% from the measured ones, and within 25% four times in five, though small ones can be far off."}, "notes": ["The gradients are for atoms at rest. Vzz is the tensor's principal value of largest size. A coupling is the size of eQVzz/h, for the isotope's tabulated quadrupole moment Q (Stone, IAEA, INDC(NDS)-0833, 2021). A site's number counts its element's sites in the structure's order.", "Spin–orbit coupling is left out, which can move the gradients at and beside Sn. In our tests it moved some heavy elements' by next to nothing, and Bi's in Bi₂Se₃ by over half.", "The remaining notes are on the crystal's structure and ground state.", "r²SCAN puts grey tin, the reference for Sn, about 0.1 eV per atom too far below white tin, the metal (against the real difference in Mehl et al., arXiv:2010.07168). So a metal's formation energy can be about 0.1 eV too high for each Sn atom, as our fit to measured intermetallics also finds, with a wide scatter. That changes its energy above the hull only where elemental Sn is a competing phase."], "caution": "Some of these results are doubtful; see the notes after them.", "structure": {"cell": {"a": 4.401, "c": 25.454}, "sites": [["Y", "2a", 0, 0, 0], ["Y", "2a", 0, 0, 0.3153], ["Cu", "2a", 0, 0, 0.5535], ["Cu", "4b", 0, 0.5, 0.4037], ["Sn", "2a", 0, 0, 0.4565], ["Sn", "2a", 0, 0, 0.8461], ["Sn", "4b", 0, 0.5, 0.1071], ["Sn", "4b", 0, 0.5, 0.2209]], "relaxed_in": "r²SCAN", "starting_structure": "a guess, made by putting other elements into another crystal's structure, and relaxing or resizing it with learned potentials"}, "values": {"sites": {"Y1": {"Vzz_1e21_V_per_m2": 1.08, "asymmetry": 0.0}, "Y2": {"Vzz_1e21_V_per_m2": 0.73, "asymmetry": 0.0}, "Cu1": {"Vzz_1e21_V_per_m2": -1.4, "asymmetry": 0.0, "Vzz_axis": "along c (towards a neighbouring Sn)", "isotope": "63Cu", "quadrupole_coupling_size_MHz": 7.43, "highest_NQR_line_MHz": 3.72}, "Cu2": {"Vzz_1e21_V_per_m2": -0.76, "asymmetry": 0.54, "Vzz_axis": "along c", "isotope": "63Cu", "quadrupole_coupling_size_MHz": 4.06, "highest_NQR_line_MHz": 2.12}, "Sn1": {"Vzz_1e21_V_per_m2": -0.96, "asymmetry": 0.0}, "Sn2": {"Vzz_1e21_V_per_m2": 10.9, "asymmetry": 0.0}, "Sn3": {"Vzz_1e21_V_per_m2": 9.99, "asymmetry": 1.0}, "Sn4": {"Vzz_1e21_V_per_m2": 7.36, "asymmetry": 0.1}}}, "ground_state": {"method": "r²SCAN", "program": "dft", "energy_above_hull_meV_per_atom": 36, "magnetic_order": "none"}, "notes_on_the_results": {"notes": ["At Cu1, a coarser mesh of k-points changes the gradient by 6%.", "At Cu2, a coarser mesh of k-points changes the gradient by 7%.", "By Löwdin's projections, Cu1's d orbitals hold 9.73 electrons, and dxy + dx²−y² − (dxz + dyz)/2 − dz² is 0.00, with z along the axis of Vzz; Cu2's d orbitals hold 9.74 electrons, and dxy + dx²−y² − (dxz + dyz)/2 − dz² is +0.01, with z along the axis of Vzz. These counts move charge from anions to cations, so they compare only between sites with like neighbours, and to about 0.03 electron. A positive imbalance makes Vzz more positive, but uneven p orbitals, which aren't counted, often outweigh it.", "At Y1, Y2, Sn1, Sn2, Sn3 and Sn4, a coarser mesh of k-points may change the gradient by up to a quarter, or by 0.04 × 10²¹ V/m² where it is small.", "Where the asymmetry is near 1, Vzz's sign and axis say little."]}, "run_times": {"this_property": ["r²SCAN single point with electric field gradients (11 atoms, 800 k-points): 17 s on 16 vCPUs (AMD EPYC).", "r²SCAN single point with electric field gradients (11 atoms, 400 k-points): 33 s on 4 vCPUs (AMD EPYC).", "r²SCAN single point (11 atoms, 400 k-points): 51 s on 4 vCPUs (AMD EPYC).", "Together these used 10 vCPU-minutes."]}}